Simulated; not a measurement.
{"formula": "NaSrYBr6", "space_group": "P-31c", "property": "Bader charges", "method": {"name": "r²SCAN+rVV10, with Bader's analysis of the density", "program": "our DFT code", "known_error": "In our tests on over 100 crystals, our DFT code's and VASP's mean charges of an element differed by 0.01 e in the median, and by about 0.3 e at most, in perchlorates, where our DFT code's match a calculation with all the electrons."}, "notes": ["A Bader charge is not an oxidation state: in a salt it's usually smaller, and in an alloy it also counts how the atoms share the space.", "Our own script averages the atoms' charges, and gives any maximum of the density on a bond between two like atoms of a non-metal or metalloid to those atoms.", "The remaining notes are on the crystal's structure and ground state.", "The gap of a halide in r²SCAN+rVV10 is typically 25 to 35% too narrow, by our tests."], "structure": {"cell": {"a": 7.405, "c": 12.643}, "sites": [["Na", "2b", 0, 0, 0], ["Sr", "2c", "1/3", "2/3", 0.25], ["Y", "2d", "2/3", "1/3", 0.25], ["Br", "12i", 0.0247, 0.3557, 0.6235]], "relaxed_in": "r²SCAN+rVV10", "starting_structure": "a calculated one from the Alexandria database"}, "values": {"mean_charges_e": {"Na": 0.89, "Sr": 1.59, "Y": 2.1, "Br": -0.76}, "mean_basin_volumes_Å3": {"Na": 10.1, "Sr": 19.4, "Y": 14.7, "Br": 42.2}}, "ground_state": {"method": "r²SCAN+rVV10", "program": "our DFT code", "energy_above_hull_meV_per_atom": 23, "magnetic_order": "none"}, "run_times": {"this_property": ["Our DFT code, r²SCAN+rVV10 single point with Bader charges (18 atoms, 75 k-points): 6 s on 16 vCPUs (AMD EPYC)."]}}